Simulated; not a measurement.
{"formula": "CaMg2In3", "space_group": "P6_3/mmc", "property": "Bader charges", "method": {"name": "r²SCAN, with Bader's analysis of the density", "program": "our DFT code", "known_error": "In our tests on over 100 crystals, our DFT code's and VASP's mean charges of an element differed by 0.01 e in the median, and by about 0.3 e at most, in perchlorates, where our DFT code's match a calculation with all the electrons."}, "notes": ["Sites are numbered by element in the order of the structure's list, and are given only where an element's atoms differ by 0.05 e or more.", "A Bader charge is not an oxidation state: in a salt it's usually smaller, and in an alloy it also counts how the atoms share the space.", "Our own script averages the atoms' charges, and gives any maximum of the density on a bond between two like atoms of a non-metal or metalloid to those atoms.", "Electrons between the atoms, as in an electride, count as an atom's unless the density has a maximum there."], "values": {"mean_charges_e": {"Ca": 1.31, "Mg": 1.32, "In": -1.32}, "charges_of_unlike_sites_e": {"In1": -0.81, "In2": -1.57}, "mean_basin_volumes_Å3": {"Ca": 15.5, "Mg": 10.1, "In": 38.4}}, "structure": {"cell": {"a": 5.111, "c": 13.345}, "sites": [["Ca", "2b", 0, 0, 0.25], ["Mg", "4f", "1/3", "2/3", 0.0927], ["In", "2a", 0, 0, 0], ["In", "4f", "1/3", "2/3", 0.6388]], "relaxed_in": "r²SCAN", "starting_structure": "a calculated one from the Alexandria database"}, "ground_state": {"method": "r²SCAN", "program": "our DFT code", "energy_above_hull_meV_per_atom": 89, "magnetic_order": "none"}, "run_times": {"this_property": ["Our DFT code, r²SCAN single point with Bader charges (12 atoms, 400 k-points): 24 s on 4 vCPUs (AMD EPYC)."]}}